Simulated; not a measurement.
{"formula": "La2YAgS5", "space_group": "Cmc2_1", "property": "effective masses", "method": {"name": "r²SCAN without spin–orbit coupling or phonons, as the bare bands' conductivity masses, averaged over each edge's carriers at 300 K", "program": "The DFT code and BoltzTraP2 26.3.1"}, "notes": ["A carrier's mass is the harmonic mean over directions.", "The distance to the next band is the least at one k-point, among the states within 0.1 eV of the edge.", "Coordinates of k are in the reciprocal axes of the conventional cell.", "The remaining notes are on the crystal's structure and ground state.", "r²SCAN puts Cu's and Ag's filled d levels too high, so such a compound's gap is typically 0.6 to 1.1 eV too narrow, and can close."], "caution": "Some of these results are doubtful; see the notes after them.", "values": {"electron_mass_mₑ": 0.75, "electron_masses_by_direction_mₑ": {"along a": 0.51, "along c": 0.67, "along b": 1.9}, "electron_density_of_states_mass_mₑ": 0.87, "effective_density_of_conduction_states_at_300_K_per_cm3": 2e+19, "conduction_bottom_at": "zone-boundary point k = (0, 1, 0)", "distance_to_the_next_conduction_band_eV": 0.56, "hole_mass_mₑ": 0.72, "hole_masses_by_direction_mₑ": {"along a": 0.38, "along c": 0.75, "along b": 4.3}, "hole_density_of_states_mass_mₑ": 0.92, "effective_density_of_valence_states_at_300_K_per_cm3": 2.2e+19, "valence_top_at": "Γ", "distance_to_the_next_valence_band_eV": 0.43}, "structure": {"cell": {"a": 4.048, "b": 16.773, "c": 12.232}, "sites": [["Ag", "4a", 0, 0.027, 0], ["La", "4a", 0, 0.3743, 0.1668], ["La", "4a", 0, 0.3886, 0.7862], ["Y", "4a", 0, 0.3056, 0.4659], ["S", "4a", 0, 0.0008, 0.6954], ["S", "4a", 0, 0.1433, 0.4704], ["S", "4a", 0, 0.1944, 0.1215], ["S", "4a", 0, 0.2113, 0.8109], ["S", "4a", 0, 0.4528, 0.3911]], "relaxed_in": "r²SCAN", "starting_structure": "a calculated one from the Alexandria database"}, "ground_state": {"method": "r²SCAN", "program": "dft", "energy_above_hull_meV_per_atom": 42, "magnetic_order": "none"}, "notes_on_the_results": {"notes": ["The gap of these bands, 0.53 eV, is well under HSE06's with spin–orbit coupling, 1.00, so their edges may be other states than the real ones, or have other shapes."], "on_the_method": {"known_error": "These bands' gap is far from HSE06's, which our tests don't cover, and a light band's mass can then be off by a factor of two or more."}}, "run_times": {"this_property": ["r²SCAN single point with band energies, 6 runs (18 atoms, 81 k-points): from 20 s (bands at 34 k-points) to 67 s (bands at 320 k-points) on 16 vCPUs (AMD EPYC), summing to 4.7 min.", "BoltzTraP2, band interpolation and Boltzmann transport (18 atoms, 4 bands, 460 irreducible k-points): 9 s on 4 vCPUs (Intel Xeon).", "Together these used 76 vCPU-minutes."]}}